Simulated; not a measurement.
{"formula": "Ba3WO5Cl2", "space_group": "Cmcm", "property": "spin–orbit splittings at the band edges", "method": {"name": "r²SCAN with spin–orbit coupling", "program": "dft", "known_error": "In our tests on 11 semiconductors with no atom heavier than tellurium, r²SCAN's split-off energies were typically 5% under the measured ones (in Carrier and Wei, arXiv:cond-mat/0403409), while its gaps are usually too narrow, and its spin splittings have had only one test against measurement (Sakano et al., arXiv:1205.3005)."}, "notes": ["The bands, and so the gap, were made self-consistent with spin–orbit coupling, with no atom moved.", "The crystal has an inversion, which with time reversal keeps every level twofold, so no band's spins are split.", "Coordinates of k are in the reciprocal axes of the conventional cell.", "The remaining notes are on the crystal's structure and ground state.", "In a wide-gap oxide of Ti, V, Nb, Ta, Mo or W, the gap in r²SCAN is typically 0 to 15% below the measured edge of absorption, by our tests."], "values": {"r²SCAN_gap_without_the_coupling_eV": 4.06, "r²SCAN_gap_with_the_coupling_eV": 4.04, "valence_top_at": "Γ", "conduction_bottom_at": "near k = (0, 0.42, 0)", "valence_spin_splitting_meV": 0, "valence_spin_splitting_coefficient_α_eV_Å": 0, "conduction_spin_splitting_meV": 0, "conduction_spin_splitting_coefficient_α_eV_Å": 0}, "structure": {"cell": {"a": 5.816, "b": 13.822, "c": 11.526}, "sites": [["Ba", "4c", 0, 0.0933, 0.25], ["Ba", "8f", 0, 0.3478, 0.0428], ["W", "4c", 0, 0.7563, 0.25], ["O", "4c", 0, 0.8825, 0.25], ["O", "16h", 0.2229, 0.2792, 0.637], ["Cl", "4a", 0, 0, 0], ["Cl", "4c", 0, 0.5065, 0.25]], "relaxed_in": "r²SCAN", "starting_structure": "a calculated one from the Materials Project"}, "ground_state": {"method": "r²SCAN", "program": "dft", "energy_above_hull_meV_per_atom": 0, "magnetic_order": "none"}, "notes_on_the_results": {"notes": ["Without the coupling, neither edge is a threefold level that lies clear of the other bands, so no split-off energy is given."]}, "run_times": {"this_property": ["r²SCAN+SOC single point with band energies (22 atoms, 24 k-points, with a search for the band edges over many further k-points): 46 s on 16 vCPUs (AMD EPYC)."]}}